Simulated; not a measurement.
{"title": "Y dissolved in NiSi", "series": ["Guests in NiSi, on the Ni site", "Guests in NiSi, on the Si site", "Y in silicides, on a metal's site", "Y in silicides, on a non-metal's site"], "method": "Plane-wave PAW DFT in our DFT code, in a neutral periodic cell of the ideal crystal, of fixed size, at 0 K, with no zero-point energy or spin–orbit coupling. The learned potential PET-MAD-S 1.6 proposed starting structures, and gives none of the values. r²SCAN relaxed them with quicker settings: a 2×2×2 k-mesh, a smearing of 0.2 eV, coarser grids, larger cores for a host's late metals, and plane waves that fade out around 390 eV. r²SCAN's energies are single points at those structures, on a 6×6×6 mesh (interpolated from a coarser one) with that cutoff at 510 eV and a search for lower electronic and magnetic states, and are extrapolated from a smearing of 0.1 eV to none. PBEsol, RPBE and optB86b-vdW gave single points on the coarse mesh, with spin only where r²SCAN has moments and with those structures stretched to each one's own lattice, and take r²SCAN's correction for the mesh.", "definitions": "A solution energy is that of putting one guest atom in the crystal, and is positive where that costs energy. The guest comes from hexagonal close-packed Y. A removed host atom goes to a reservoir at either of two limits. Each is where the host meets that pure element (face-centred cubic Ni; diamond-cubic Si) or, if that comes first, where the other element's vacancies cost nothing. Each method has its own limits, which are named as in r²SCAN. These are outer bounds, which ignore antisites, the host's other compounds and any that the guest would form. A relaxation volume is by how much the defect would swell the crystal at a fixed shape (which the bulk modulus also assumes), from the cell's pressure. The strain energy is roughly what that swelling would take off the solution energy, and hasn't been taken off. A route's highest saddle includes the making of any vacancy, and so is its activation energy in equilibrium, along its easiest direction. Routes and sites that aren't listed aren't compared, and may be lower.", "known_errors": "These solution energies haven't been checked against measurements. In compounds, activation energies were on average 51% off the measured ones, and 9 of 10 were too high. That misses our mark for the values. In tests, a final mesh 1.6 times as dense moved 9 solution energies by 0.03 eV on average (0.9% of their size, and 0.06 eV at most). Cells of twice the size moved 15 solution energies by 0.05 eV on average (1.4% of their size, and 0.19 eV at most). VASP in our DFT code's place moved 9 solution energies by 0.01 eV on average (0.3% of their size, and 0.03 eV at most).", "doubts": ["Some of these results are doubtful; see the notes after them."], "host": {"name": "NiSi", "structure": "MnP type", "space_group": "Pnma (62)", "r²SCAN lattice constants, Å": [5.113, 3.343, 5.57], "r²SCAN bulk modulus, GPa": 182, "supercell": "96 sites, at least 11.14 Å from their images", "formation energy, eV per atom": {"r²SCAN": -0.47, "PBEsol": -0.59, "RPBE": -0.46, "optB86b-vdW": -0.49}, "r²SCAN mean Bader charges, e": {"Ni": -0.53, "Si": 0.53}, "r²SCAN chemical potentials, in eV from the pure elements'": {"Ni-rich": {"Ni": 0.0, "Si": -0.95}, "Si-rich": {"Ni": -0.95, "Si": 0.0}}}, "sites": {"on the Ni site": {"solution energy, eV": {"against pure Ni": {"r²SCAN": 3.46, "PBEsol": 3.57, "RPBE": 3.15, "optB86b-vdW": 3.26}, "Ni-rich": {"r²SCAN": 3.46, "PBEsol": 3.57, "RPBE": 3.15, "optB86b-vdW": 3.26}, "Si-rich": {"r²SCAN": 2.52, "PBEsol": 2.39, "RPBE": 2.22, "optB86b-vdW": 2.28}}, "agreement": "r²SCAN, PBEsol, RPBE and optB86b-vdW put its value against pure Ni from 3.15 to 3.57 eV, a spread of 12% of r²SCAN's value.", "in r²SCAN": {"guest's nearest atoms' distances, Å": {"Ni": [2.63, 2.65, 2.65, 3.14, 3.31, 3.31], "Si": [2.67, 2.67, 2.7, 2.82, 2.82, 2.95, 3.19, 3.35, 3.35]}, "guest's Bader charge, e": 1.5, "guest's Bader volume, Å³": 13.1, "guest's moment, μB": 0.0, "relaxation volume, Å³": 21.5, "those distances in the perfect crystal, Å": {"Si": [2.26, 2.31, 2.31, 2.36, 2.39, 2.39], "Ni": [2.65, 2.65, 2.69, 2.69]}, "guest's distance from the site, Å": 0.69, "largest move of a host atom, Å": 1.6, "strain energy of the fixed cell, eV": 0.23, "atoms around the guest (x y z from it, Å)": "Ni 2.24 0.00 -1.38; Ni -0.46 1.89 1.80; Ni -0.46 -1.89 1.80; Si 0.54 1.71 -1.97; Si 0.55 -1.71 -1.97; Si 0.81 0.00 2.58; Si -2.17 -1.80 0.15; Si -2.17 1.80 0.15; Si -1.26 0.00 -2.67; Ni -2.95 0.00 -1.10; Si -1.55 0.00 2.79; Ni -0.47 -3.23 -0.54; Ni -0.47 3.23 -0.54; Si 2.95 -1.57 0.09; Si 2.96 1.57 0.09"}}, "on the Si site": {"solution energy, eV": {"against pure Si": {"r²SCAN": 1.17, "PBEsol": 1.38, "RPBE": 1.05, "optB86b-vdW": 0.97}, "Ni-rich": {"r²SCAN": 0.22, "PBEsol": 0.2, "RPBE": 0.12, "optB86b-vdW": -0.01}, "Si-rich": {"r²SCAN": 1.17, "PBEsol": 1.38, "RPBE": 1.05, "optB86b-vdW": 0.97}}, "agreement": "r²SCAN, PBEsol, RPBE and optB86b-vdW put its value against pure Si from 0.97 to 1.38 eV, a spread of 35% of r²SCAN's value.", "in r²SCAN": {"guest's nearest atoms' distances, Å": {"Ni": [2.5, 2.5, 2.61, 2.61, 2.64, 2.68, 3.14], "Si": [2.84, 2.84, 2.97, 3.02, 3.11, 3.12]}, "guest's Bader charge, e": 1.58, "guest's Bader volume, Å³": 12.6, "guest's moment, μB": 0.0, "relaxation volume, Å³": 14.3, "those distances in the perfect crystal, Å": {"Ni": [2.26, 2.31, 2.31, 2.36, 2.39, 2.39], "Si": [2.65, 2.65]}, "guest's distance from the site, Å": 0.3, "largest move of a host atom, Å": 0.39, "strain energy of the fixed cell, eV": 0.1, "atoms around the guest (x y z from it, Å)": "Ni 1.00 -2.02 -1.08; Ni 1.00 2.02 -1.08; Ni -1.81 1.86 -0.31; Ni -1.81 -1.86 -0.31; Ni -1.85 0.00 1.88; Ni 0.83 0.00 2.55; Si 1.80 1.77 1.30; Si 1.79 -1.78 1.30; Si 2.51 -0.01 -1.60; Si -2.64 0.00 -1.47; Si -0.78 -1.73 -2.47; Si -0.78 1.73 -2.47; Ni 0.78 0.00 -3.04; Si -0.10 3.33 0.36; Si -0.09 -3.33 0.36"}}}, "compared": {"Ni-rich": {"lowest of these sites": {"r²SCAN": "Si site", "PBEsol": "Si site", "RPBE": "Si site", "optB86b-vdW": "Si site"}, "each route's highest saddle over the guest on its lowest site, eV": {"by Ni vacancies": {"r²SCAN": 5.84, "PBEsol": 5.91, "RPBE": 5.43, "optB86b-vdW": 5.78}}}, "Si-rich": {"lowest of these sites": {"r²SCAN": "Si site", "PBEsol": "Si site", "RPBE": "Si site", "optB86b-vdW": "Si site"}, "each route's highest saddle over the guest on its lowest site, eV": {"by Ni vacancies": {"r²SCAN": 3.0, "PBEsol": 2.36, "RPBE": 2.65, "optB86b-vdW": 2.84}}}}, "notes_on_the_results": {"doubts": ["The route by Ni vacancies has doubts, which its own record lists."]}, "run_times": ["r²SCAN relaxation of the perfect supercell, in our DFT code (96 atoms): 26 s on 16 vCPUs (AMD EPYC).", "r²SCAN single points at the full cutoff, on the fine mesh with a search for lower electronic states, and on the coarse mesh, in our DFT code, 3 runs (96 atoms): 934 to 4,924 s each on 16 vCPUs (AMD EPYC, Intel Xeon).", "single points in PBEsol, RPBE, optB86b-vdW, in our DFT code, 3 runs (96 atoms): 66 to 162 s each on 8 vCPUs (AMD EPYC, Intel Xeon).", "relaxations of a reference crystal or molecule in each functional, in our DFT code, 8 runs (1 to 8 atoms): 6 to 66 s each on 8 vCPUs (AMD EPYC).", "a search for single sites' forms with the learned potential PET-MAD-S 1.6, which only proposes structures, 2 runs (96 atoms): 69 to 101 s each on 4 vCPUs (Intel Xeon).", "r²SCAN relaxations of one site, in our DFT code, 2 runs (96 atoms): 46 to 75 s each on 8 vCPUs (AMD EPYC)."]}